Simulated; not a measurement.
{"formula": "LaEuGe2O7", "space_group": "C2", "property": "magnetic ground state among collinear orders", "method": {"name": "r²SCAN", "program": "dft", "known_error": "On compounds whose moments are Eu's in our tests, it told rightly whether a magnet has a net moment or is an antiferromagnet in 40 of 65, gave a net moment to 25 of the 51 antiferromagnets, and gave moments to all 6 that have no magnetic order. Its competing phases and elements may have used any of our builds. Put on one zero, their energies agreed within 0.13 meV per atom in nine of ten, but about one magnetic run in fifty ended in another state."}, "notes": ["The moments are spins alone, and a site's is that within a sphere whose radius is about 0.4 of its atom's shortest bond.", "r²SCAN puts Eu's filled 4f levels too high, which narrows the gap of a compound of divalent Eu or closes it, and its volume can be 5% too small. It also binds trivalent Eu too weakly, by about 0.6 eV for each Eu atom beyond its usual error, in our test against measurement.", "Beside the open 4f shell of trivalent Ce, Eu or Yb, the gap in r²SCAN usually opens at the 4f levels, and was 4 to 8 times too narrow in our tests on five oxides."], "caution": "Some of these results are doubtful; see the notes after them.", "values": {"magnetic_order": "ferromagnetic", "kind_of_order_is_decided_in_this_method": false, "net_moment_μB_per_formula_unit": 6.0, "magnetisation_T": 0.42, "site_moments_μB": {"Eu": 5.93}, "list_of_orders": [{"order": "parallel spins", "energy_meV_per_magnetic_atom": 0}, {"order": "spins opposed in all of the Eu–Eu pairs at 4.92 Å and all at 5.98 Å", "energy_meV_per_magnetic_atom": 0.2}, {"order": "spins opposed in all of the Eu–Eu pairs at 4.92 Å and half at 5.98 Å", "energy_meV_per_magnetic_atom": 0.3}, {"order": "spins opposed in none of the Eu–Eu pairs at 4.92 Å and half at 5.98 Å", "energy_meV_per_magnetic_atom": 0.3}]}, "structure": {"cell": {"a": 7.314, "b": 9.461, "c": 4.915, "beta": 101.25}, "sites": [["La", "2a", 0, 0, 0], ["Eu", "2a", 0, 0.3953, 0], ["Ge", "4c", 0.2193, 0.7089, 0.4162], ["O", "2b", 0, 0.7545, 0.5], ["O", "4c", 0.1174, 0.2015, 0.2746], ["O", "4c", 0.2197, 0.5538, 0.224], ["O", "4c", 0.2456, 0.3576, 0.7805]], "relaxed_in": "r²SCAN", "starting_structure": "a calculated one from the Alexandria database"}, "ground_state": {"method": "r²SCAN", "program": "dft", "energy_above_hull_meV_per_atom": 33}, "notes_on_the_results": {"notes": ["By their coarse meshes of k-points, the list's energies can be several meV off.", "The lowest orders that were compared lie within 1 meV per magnetic atom of each other, so in this method the crystal would order only below about 10 K, if at all, unless other pairs of spins couple more strongly.", "Its Eu has a moment of about 6 μB, which marks it as trivalent, or nearly so. The real trivalent ion has no moment in its ground state, since its orbital moment, which is left out here, cancels its spin. r²SCAN also puts its one empty majority-spin 4f level at or just above the Fermi level, which closes any real gap or makes it far too narrow.", "The magnetic order is undecided, since the lowest states are too close to rank with confidence. One of them has opposed spins and no net moment, and the values are for another.", "This is the lowest state found from six collinear starts. The list's distances and energies, per Eu, are from rougher runs with fewer k-points, on the structure relaxed from parallel spins. With the full k-points, and relaxed only where that promised a gain, the best other state lies 0.2 meV per Eu higher. In the rougher runs, an opposed order at +0.6 meV per Eu has a gap in r²SCAN that is 0.09 eV wider than parallel spins'. The list leaves out further states, from +0.4 up."]}}